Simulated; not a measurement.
{"formula": "V4MnRu3", "space_group": "P4/mmm", "property": "electric field gradients and quadrupole couplings", "method": {"name": "r²SCAN", "program": "dft", "known_error": "In our tests on 74 crystals, none a known magnet or with a U, 83 quadrupole couplings lay typically 10% from the measured ones, but small ones can be far off, and in four salts with nearly degenerate d orbitals Fe's Mössbauer splittings were mostly 1.6 to 3 times too large."}, "notes": ["The gradients are for atoms at rest. Vzz is the tensor's principal value of largest size. A coupling is the size of eQVzz/h, for the isotope's tabulated quadrupole moment Q (Stone, IAEA, INDC(NDS)-0833, 2021). A site's number counts its element's sites in the structure's order.", "The gradients are those of the magnetic state, whose order, uneven filling of the orbitals or slight distortion can give a site a gradient or an asymmetry that the structure's symmetry forbids. Where it makes a site's atoms differ, the largest is given. An NQR line leaves out the hyperfine field of that order, which would split it.", "The remaining notes are on the crystal's structure and ground state.", "r²SCAN can give a metal moments that are too large, or that the real one lacks, and can choose the wrong order."], "caution": "Some of these results are doubtful; see the notes after them.", "structure": {"cell": {"a": 2.988, "c": 11.95}, "sites": [["V", "2g", 0, 0, 0.1208], ["V", "2g", 0, 0, 0.3742], ["Mn", "1c", 0.5, 0.5, 0], ["Ru", "1d", 0.5, 0.5, 0.5], ["Ru", "2h", 0.5, 0.5, 0.2496]], "relaxed_in": "r²SCAN", "starting_structure": "a calculated one from the Alexandria database"}, "values": {"sites": {"V1": {"Vzz_1e21_V_per_m2": 0.26, "asymmetry": 0.0, "Vzz_axis": "along c", "isotope": "51V", "quadrupole_coupling_size_MHz": 0.33, "highest_NQR_line_MHz": 0.071}, "V2": {"Vzz_1e21_V_per_m2": 0.22, "asymmetry": 0.0, "Vzz_axis": "along c", "isotope": "51V", "quadrupole_coupling_size_MHz": 0.275, "highest_NQR_line_MHz": 0.059}, "Mn": {"Vzz_1e21_V_per_m2": 0.03}, "Ru1": {"Vzz_1e21_V_per_m2": -0.34, "asymmetry": 0.0, "isotope": "101Ru", "quadrupole_coupling_size_MHz": 3.74, "highest_NQR_line_MHz": 1.12}, "Ru2": {"Vzz_1e21_V_per_m2": 0.78, "asymmetry": 0.0, "isotope": "101Ru", "quadrupole_coupling_size_MHz": 8.67, "highest_NQR_line_MHz": 2.6}}}, "ground_state": {"method": "r²SCAN", "program": "dft", "energy_above_hull_meV_per_atom": 53, "magnetic_order": "ferrimagnetic"}, "notes_on_the_results": {"notes": ["At V1, a coarser mesh of k-points changes the gradient by 7%.", "At V2, a coarser mesh of k-points changes the gradient by 6%.", "By Löwdin's projections, V1's d orbitals hold 3.87 electrons, and dxy + dx²−y² − (dxz + dyz)/2 − dz² is 0.00, with z along the axis of Vzz; V2's d orbitals hold 3.81 electrons, and dxy + dx²−y² − (dxz + dyz)/2 − dz² is +0.01, with z along the axis of Vzz. These counts move charge from anions to cations, so they compare only between sites with like neighbours, and to about 0.03 electron. A positive imbalance makes Vzz more positive, but uneven p orbitals, which aren't counted, often outweigh it.", "At Mn, Ru1 and Ru2, a coarser mesh of k-points may change the gradient by up to a quarter, or by 0.04 × 10²¹ V/m² where it is small.", "At Mn the asymmetry comes out as 0.00, and 55Mn's coupling and highest NQR line as 0.216 and 0.065 MHz. Only Vzz is given as a value, and it shows only that the gradient is near zero, since in a metal so small a one may be mostly the k-mesh's noise."]}, "run_times": {"this_property": ["r²SCAN single point with electric field gradients, 2 runs (8 atoms, spin-polarised): 44 s (1,734 k-points) and 85 s (3,610 k-points) on 16 vCPUs (AMD EPYC).", "r²SCAN single point (8 atoms, 864 k-points, spin-polarised): 85 s on 4 vCPUs (AMD EPYC).", "Together these used 40 vCPU-minutes."]}}